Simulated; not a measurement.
{"formula": "Ca2Au4Al3", "space_group": "Cmce", "property": "optical response and colour of a metal", "method": {"name": "r²SCAN", "program": "dft", "known_error": "In our tests on 21 metals, its reflectance near 633 nm missed the measured one by 4 percentage points in the median, but by 19 to 28 in copper, TiN and AuAl₂, and in an earlier test by 38 in VN."}, "notes": ["The spectrum is that of independent particles, without local fields or spin–orbit coupling. The free electrons' damping isn't calculated, but taken as 0.1 eV. The transitions between bands are smeared by 0.1 eV, and their lifetimes, which would smooth peaks and dips, are left out.", "A reflectance is a flat surface's at normal incidence, and the colour is that of its mirror reflection in daylight. They and ε are means over polarisations. The film is free-standing and has that mean ε, and the sunlight is AM1.5G. The sphere is far smaller than the wavelength, and a value for a range is a mean over photon energy.", "r²SCAN puts the filled d bands of Au too high, so any transitions from them begin too low, in a true metal by some tenths of an eV.", "The lowest plasmon is taken as the first energy at which ε₁ rises through zero with an ε₂ under 2, or under 5 if that zero is sharp. The strongest peak of energy loss can lie far higher. Over 8 eV ε₁ often grazes zero, so the plasmon can be many eV wide, and another zero could have counted. Its energy hasn't been tested against measurement."], "values": {"unscreened_plasma_energy_of_free_electrons_eV": 4.28, "least_unscreened_plasma_energy_over_polarisations_eV": 3.84, "polarisation_of_plasmon_and_onset": "along b", "lowest_plasmon_eV": 9.38, "interband_onset_eV": null, "reflectance_percent": {"450 nm": 66, "550 nm": 70, "633 nm": 71, "650 nm": 72}, "permittivity_at_633_nm": {"ε1": -15, "ε2": 17}, "interband_ε2": {"0.5 eV": 112, "0.75 eV": 75, "1 eV": 49, "1.25 eV": 35, "1.5 eV": 27, "2 eV": 17, "3 eV": 6.7, "5 eV": 5.0}, "plasmonic_quality_−ε1/ε2_at_633_nm": 0.86, "colour_CIELAB": {"L*": 87, "a*": -1, "b*": 3, "C*": 3}, "sunlight_absorbed_by_an_opaque_piece_percent": 27, "daylight_through_a_10_nm_film_percent": 26, "width_of_hyperbolic_range_eV": 0.0, "absorption_of_a_small_sphere_in_water_um2_per_um3": {"400 to 700 nm": 19, "700 to 1350 nm": 3.5}, "mean_interband_ε2_from_800_to_2500_nm": 56}, "structure": {"cell": {"a": 5.814, "b": 15.727, "c": 7.678}, "sites": [["Ca", "8f", 0, 0.1044, 0.4049], ["Au", "8e", 0.25, 0.4387, 0.25], ["Au", "8f", 0, 0.1822, 0.0283], ["Al", "4a", 0, 0, 0], ["Al", "8e", 0.25, 0.2703, 0.25]], "relaxed_in": "r²SCAN", "starting_structure": "a calculated one from the Alexandria database"}, "ground_state": {"method": "r²SCAN", "program": "dft", "energy_above_hull_meV_per_atom": 25, "magnetic_order": "none"}, "notes_on_the_results": {"notes": ["The free electrons' plasma energy is 4.28 eV (3.8 along a, 4.6 along b and 4.4 along c). The plasmon is given for light polarised along b, where the crystal conducts best. With the transitions between bands, the lowest plasmon lies at 9.38 eV, where that polarisation's ε₁ rises through zero and ε₂, with the free electrons' part, is 1.9.", "Up to 8 eV, the mean ε₂ of the transitions between bands has a local peak of 5.4 at 5.3 eV. For light polarised along b, the ε₂ of the transitions between bands is already over 1 at 0.3 eV, the lowest energy that is looked at, so no onset is given. A clear window, in which it stays under 1 just above the plasmon, is looked for only where the plasmon lies under 5 eV.", "At 633 nm, depending on the polarisation, it reflects 75% along a, 67% along b and 71% along c, a contrast of 8 points.", "Between 0.5 and 5 eV, a small sphere of it in water absorbs with its most prominent peak at 4.01 eV, where its cross-section for each volume is 90 μm² per μm³ and ε is −3.3 + 3.9i for the polarisation that absorbs most. The sphere's plasmon needs ε₁ near −3.5 and a small ε₂.", "From 4.45 eV to 5.38 eV, ε₁ is negative for one polarisation and positive for another. But to count as hyperbolic it has to be larger in size than ε₂ in both, and no such range is 0.05 eV wide. Within that stretch it comes nearest at 4.72 eV, where ε is −1.1 + 3.7i along a, −0.17 + 5.8i along b and 0.88 + 4.5i along c."]}, "run_times": {"this_property": ["r²SCAN single point with independent-particle optics (18 atoms, 160 k-points, 80-point k-mesh for the optics, 227 bands, k·p interpolation between the k-points): 60 s on 16 vCPUs (AMD EPYC)."]}}